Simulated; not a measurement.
{"formula": "Pb5SnCl12", "space_group": "C2/m", "property": "orbital make-up of the electronic states", "method": {"name": "r²SCAN+rVV10, with Löwdin's projections of the states", "program": "our DFT code", "known_error": "In our tests on 61 crystals, our DFT code and VASP agreed within 0.05 eV on a centre and 1 point on a share nine times in ten, but another choice of orbitals often changes a share by 10 to 60% of itself, and typically moves a centre by 0.1 eV, or by 0.3 for an early metal's d and 0.7 for a metal's p."}, "notes": ["Our DFT code projects the states on free atoms' orbitals, made orthogonal by Löwdin's method, and our own script averages over energy, so counts and shares are approximate.", "A shell's centre is the mean energy of the middle 80% of its filled states, over all its element's atoms, and its marks are the means around their 10% and 90% points. Its count includes its share of the bonds, so a formally empty shell has one too.", "Energies are from the valence-band top, and states are counted down to −17 eV. A shell may have gaps between its marks, so its centre is a mean and needn't be a level. Weight in a distant band can pull a mark far out, and the centre too.", "The shares of the highest filled and the lowest empty state are means over any states that are degenerate with them. Those within 0.3 eV can differ, since a flatter band nearby can outweigh that state.", "The rest of the states lies in shells that aren't named, such as most elements' outer s, or in no orbital, as between the atoms.", "These states are calculated without spin–orbit coupling, which would split Pb 6p and Sn 5p.", "The remaining notes are on the crystal's structure and ground state.", "Without spin–orbit coupling, the gap in r²SCAN+rVV10 of a halide of Tl or Pb is typically about 10% too narrow.", "With spin–orbit coupling a gap in r²SCAN+rVV10 is usually too narrow, so it needn't be nearer the real one than the gap without."], "values": {"filled_shells": {"Pb 6s": {"electrons_per_atom": 2.0, "centre_eV": -6.54, "lower_mark_eV": -8.0, "upper_mark_eV": -1.0}, "Pb 6p": {"electrons_per_atom": 1.2, "centre_eV": null, "lower_mark_eV": null, "upper_mark_eV": -2.5}, "Sn 5s": {"electrons_per_atom": 2.0, "centre_eV": -4.34, "lower_mark_eV": -6.8, "upper_mark_eV": -0.1}, "Sn 5p": {"electrons_per_atom": 1.3, "centre_eV": null, "lower_mark_eV": null, "upper_mark_eV": -2.5}, "Cl 3p": {"electrons_per_atom": 5.5, "centre_eV": -2.42, "lower_mark_eV": -4.0, "upper_mark_eV": -1.1}}, "shares_within_0.3_eV_of_the_valence_band_top_percent": {"Cl 3p": 67, "Sn 5s": 31, "Pb 6s": 1, "the rest": 2}, "shares_within_0.3_eV_of_the_conduction_band_bottom_percent": {"Pb 6p": 76, "Sn 5p": 8, "Cl 3p": 4, "the rest": 12}, "shares_of_the_highest_filled_state_percent": {"Cl 3p": 68, "Sn 5s": 29, "Pb 6s": 2, "the rest": 1}, "shares_of_the_lowest_empty_state_percent": {"Pb 6p": 85, "Cl 3p": 2, "the rest": 13}}, "structure": {"cell": {"a": 7.611, "b": 13.183, "c": 11.019, "beta": 103.31}, "sites": [["Pb", "2a", 0, 0, 0], ["Pb", "4g", 0, 0.3333, 0], ["Pb", "4h", 0, 0.1667, 0.5], ["Sn", "2d", 0, 0.5, 0.5], ["Cl", "4i", 0.2147, 0, 0.6306], ["Cl", "4i", 0.3777, 0, 0.1322], ["Cl", "8j", 0.208, 0.3356, 0.6307], ["Cl", "8j", 0.1221, 0.1665, 0.8658]], "relaxed_in": "r²SCAN+rVV10", "starting_structure": "a calculated one from the Alexandria database"}, "ground_state": {"method": "r²SCAN+rVV10", "program": "our DFT code", "energy_above_hull_meV_per_atom": 91, "magnetic_order": "none"}, "notes_on_the_results": {"notes": ["Part of Pb 6p lies far down, among the s bands, which pull its lower mark down to −14.8 eV, and can pull its centre too, which comes out at −4.92 eV, so neither is given as a value.", "Part of Sn 5p lies far down, among the s bands, which pull its lower mark down to −14.7 eV, and can pull its centre too, which comes out at −4.80 eV, so neither is given as a value."]}, "run_times": {"this_property": ["Our DFT code, r²SCAN+rVV10 single point with density of states (18 atoms, 48 k-points, 486-point k-mesh for the density of states): 76 s on 16 vCPUs (Intel Xeon)."]}}